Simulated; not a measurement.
{"material": "amorphous Al₅₄Hf₃₆La₁₀ oxide", "family": "amorphous high-κ oxides", "design": {"base": "Al", "second": "La", "second_percent": 10, "third": "Hf", "third_percent": 36, "fourth": null, "fourth_percent": 0, "nitrogen": 0}, "nominal_atomic_percent": {"Al": 20.15, "Hf": 13.43, "La": 3.73, "O": 62.69}, "method": "One cell of this glass, which learned potentials quenched from the melt and DFT then relaxed. One cell's values scatter about the glass's. Springs kept the hot anions from pairing. So fast a quench leaves more disorder than a real glass has, and the composition may really crystallise or unmix. VASP then calculated the cells in r²SCAN+rVV10 at one k-point, without spin. A cell counts as relaxed if no force is over 0.15 eV/Å. A learned potential proposes how the ions follow a strain or a field, and directions in which it slides are pinned. That can leave one cell's modulus a fifth too high. The moduli are Voigt's averages, an upper bound. Neighbours are counted within 1.32 times the cation's usual distance to its three nearest anions, and their means are over the cations. The mean bond length averages each kind of bond's median. The formation energy is from the elements' crystals and molecules, whose runs had their own cutoff and k-meshes, with no correction. The electrons' responses are plain r²SCAN's. The spectrum is of independent electrons on a finer mesh, with the empty bands raised by HSE06's shift. Tauc's line is fitted where α is 30,000 to 200,000 per cm, and no gap is given where it ends well below the cells' lowest transitions. The index is at 633 nm, from ε∞ in a finite field, with that spectrum's dispersion.", "check_against_measurements": {"summary": "Against measurements on dense films and bulk glasses of oxides and oxynitrides, this method's mean error, and its root-mean-square error in a change, were: density 1% low and 5% (45 cases); Young's modulus 18% low and 21% (29 cases); index 1% high and 3% (34 cases); dielectric constant κ 3% low and 37% (76 cases); Tauc gap 13% low and 23% (31 cases, and 1 with no value). Over amorphous materials of all sorts, they were 1% high and 2% for 50 bond lengths, and 1% high and 13% for 53 coordination numbers. No formation energy or thermal conductivity was compared.", "properties": {"density": {"bar": "met", "least_change_taken_as_resolved": "12%"}, "Young's modulus": {"bar": "missed, with an error in a change of 21% (23% among films), against a bar of 11% and 64% for predicting no change", "least_change_taken_as_resolved": "26%"}, "refractive index": {"bar": "missed, with an error in a change of 4.1% among films, against a bar of 3.5% and 19% for predicting no change", "least_change_taken_as_resolved": "7%"}, "dielectric constant κ": {"bar": "missed, with an error in a change of 37% (45% among films), against a bar of 15% and 90% for predicting no change", "least_change_taken_as_resolved": "57%"}, "Tauc gap": {"bar": "missed, with an error in a change of 23%, against a bar of 9% and 39% for predicting no change", "least_change_taken_as_resolved": "26%"}, "mean bond length": {"bar": "missed, with an error in a change of 2.7% among films, against a bar of 2% and 22% for predicting no change", "least_change_taken_as_resolved": "4%"}, "mean coordination number": {"bar": "missed, with an error in a change of 13% (15% among films), against a bar of 10% and 69% for predicting no change", "least_change_taken_as_resolved": "17%"}}}, "atoms_in_the_cell": {"Al": 20, "Hf": 14, "La": 4, "O": 64}, "density_g_per_cm3": 6.329, "youngs_modulus_gpa": 142.597, "mean_coordination": 5.605, "mean_bond_length_angstrom": 2.05, "formation_energy_ev_per_atom": -3.473, "static_dielectric_constant": 15.507, "refractive_index": 1.909, "tauc_gap_ev": 5.633, "bulk_modulus_gpa": 108.038, "shear_modulus_gpa": 55.701, "electronic_dielectric_constant": 3.56, "hse06_gap_between_levels_at_gamma_ev": 4.965, "failures": [], "structure_from_the_learned_potential": {"cubic_cell_side_angstrom": 10.687, "positions_angstrom": {"Al": [[3.769, 8.998, 2.435], [5.314, 3.832, 1.467], [10.488, 6.446, 0.265], [4.002, 6.655, 8.327], [9.31, 6.922, 3.124], [5.33, 9.376, 8.273], [9.247, 5.857, 5.829], [8.225, 0.626, 3.835], [7.021, 8.942, 4.782], [1.582, 5.602, 6.526], [2.746, 5.325, 1.904], [1.104, 4.18, 4.029], [8.206, 2.822, 0.996], [8.165, 3.276, 7.304], [2.456, 7.592, 10.426], [3.946, 10.198, 0.103], [9.474, 5.653, 8.488], [5.436, 0.661, 2.011], [0.969, 7.886, 4.297], [6.637, 7.1, 7.255]], "Hf": [[10.406, 1.875, 2.768], [5.754, 2.085, 9.289], [7.929, 3.734, 3.998], [9.754, 0.043, 6.538], [4.146, 8.147, 5.281], [1.48, 8.777, 7.164], [2.804, 1.832, 1.833], [5.931, 6.186, 3.549], [7.03, 8.782, 1.765], [10.658, 9.64, 1.401], [2.366, 0.981, 8.771], [9.667, 1.552, 9.446], [9.182, 8.901, 9.349], [5.902, 1.006, 6.047]], "La": [[2.092, 4.272, 9.618], [2.121, 0.434, 4.834], [4.442, 4.112, 6.087], [6.699, 5.84, 10.196]], "O": [[1.693, 2.579, 3.377], [5.839, 0.343, 7.976], [8.011, 8.282, 3.441], [0.079, 8.176, 2.751], [6.438, 2.746, 7.371], [1.857, 4.158, 5.605], [2.224, 7.641, 8.647], [0.296, 8.137, 10.566], [9.486, 6.113, 1.604], [5.625, 5.775, 7.932], [8.317, 6.549, 7.146], [2.638, 8.62, 3.781], [0.513, 9.389, 5.306], [3.075, 9.66, 6.271], [6.451, 7.438, 5.493], [9.395, 2.006, 7.409], [8.266, 2.158, 2.671], [1.935, 7.23, 5.852], [2.792, 8.926, 0.889], [5.992, 4.254, 4.242], [9.404, 0.022, 2.546], [9.935, 2.49, 0.748], [6.588, 6.882, 1.594], [1.107, 0.258, 7.32], [6.819, 8.392, 8.599], [0.078, 5.228, 9.689], [7.096, 4.082, 1.545], [5.303, 3.746, 10.365], [10.481, 10.573, 10.172], [3.749, 2.321, 8.494], [5.118, 8.185, 3.372], [8.008, 5.794, 3.894], [4.323, 6.167, 4.92], [8.549, 9.146, 0.604], [10.259, 6.696, 4.659], [4.202, 1.772, 5.55], [4.824, 2.343, 2.257], [7.315, 1.872, 4.906], [5.554, 9.82, 5.361], [7.697, 2.018, 10.178], [8.7, 10.63, 8.379], [4.127, 6.795, 10.062], [5.179, 9.409, 1.162], [8.888, 6.867, 9.683], [3.815, 0.141, 2.686], [5.267, 0.875, 0.184], [6.757, 10.625, 2.914], [3.798, 9.903, 9.086], [4.53, 5.293, 2.136], [2.685, 0.842, 0.076], [0.931, 2.288, 9.16], [1.781, 5.573, 3.282], [10.607, 5.572, 7.069], [8.158, 10.167, 5.357], [10.091, 1.162, 4.72], [10.103, 3.769, 3.622], [1.176, 0.486, 2.177], [2.697, 3.692, 1.122], [2.961, 5.354, 7.645], [8.363, 4.287, 8.725], [10.211, 8.799, 7.595], [1.84, 6.187, 0.633], [8.544, 4.197, 5.866], [4.683, 7.991, 7.324]]}}, "structure_relaxed_by_dft": {"cubic_cell_side_angstrom": 10.661, "positions_angstrom": {"Al": [[3.772, 8.963, 2.423], [5.288, 3.832, 1.487], [10.455, 6.41, 0.244], [3.96, 6.661, 8.32], [9.304, 6.908, 3.107], [5.316, 9.36, 8.271], [9.171, 5.852, 5.764], [8.244, 0.613, 3.834], [6.966, 8.947, 4.722], [1.56, 5.59, 6.502], [2.753, 5.328, 1.902], [1.093, 4.169, 4.019], [8.184, 2.824, 0.994], [8.143, 3.268, 7.287], [2.384, 7.585, 10.401], [3.928, 10.176, 0.114], [9.444, 5.639, 8.44], [5.442, 0.666, 2.034], [0.972, 7.867, 4.275], [6.596, 7.09, 7.229]], "Hf": [[10.389, 1.866, 2.733], [5.742, 2.079, 9.273], [7.916, 3.703, 3.981], [9.72, 0.049, 6.518], [4.132, 8.132, 5.275], [1.449, 8.748, 7.128], [2.819, 1.82, 1.826], [5.946, 6.178, 3.568], [7.022, 8.758, 1.75], [0.002, 9.613, 1.371], [2.373, 0.964, 8.728], [9.646, 1.557, 9.416], [9.124, 8.879, 9.303], [5.9, 1.006, 6.038]], "La": [[2.101, 4.239, 9.602], [2.13, 0.438, 4.818], [4.418, 4.105, 6.087], [6.658, 5.827, 10.171]], "O": [[1.685, 2.576, 3.356], [5.828, 0.342, 7.97], [7.998, 8.252, 3.426], [0.088, 8.151, 2.725], [6.42, 2.735, 7.351], [1.845, 4.137, 5.594], [2.231, 7.635, 8.608], [0.34, 8.093, 10.52], [9.475, 6.074, 1.602], [5.583, 5.762, 7.916], [8.264, 6.515, 7.126], [2.641, 8.607, 3.772], [0.512, 9.363, 5.281], [3.065, 9.641, 6.287], [6.425, 7.442, 5.469], [9.379, 2.004, 7.384], [8.242, 2.131, 2.651], [1.94, 7.211, 5.826], [2.762, 8.913, 0.898], [5.986, 4.252, 4.241], [9.397, 0.009, 2.517], [9.912, 2.489, 0.738], [6.594, 6.856, 1.602], [1.085, 0.251, 7.296], [6.811, 8.372, 8.602], [0.091, 5.214, 9.626], [7.077, 4.073, 1.572], [5.293, 3.74, 10.353], [10.452, 10.534, 10.131], [3.741, 2.332, 8.479], [5.124, 8.177, 3.371], [8.025, 5.789, 3.953], [4.321, 6.154, 4.928], [8.548, 9.104, 0.595], [10.249, 6.69, 4.642], [4.184, 1.76, 5.551], [4.836, 2.34, 2.287], [7.31, 1.864, 4.892], [5.514, 9.807, 5.355], [7.668, 2.01, 10.162], [8.655, 10.623, 8.355], [4.095, 6.79, 10.057], [5.168, 9.363, 1.147], [8.88, 6.843, 9.66], [3.816, 0.133, 2.671], [5.245, 0.879, 0.208], [6.75, 10.567, 2.943], [3.782, 9.892, 9.067], [4.529, 5.304, 2.151], [2.667, 0.847, 0.068], [0.935, 2.266, 9.129], [1.786, 5.563, 3.283], [10.557, 5.584, 7.018], [8.116, 10.131, 5.351], [10.028, 1.151, 4.688], [10.073, 3.757, 3.599], [1.192, 0.48, 2.174], [2.751, 3.687, 1.135], [2.93, 5.354, 7.633], [8.345, 4.262, 8.718], [10.157, 8.783, 7.562], [1.82, 6.152, 0.634], [8.526, 4.167, 5.85], [4.694, 7.975, 7.317]]}}, "run_times": ["melt and quench on the learned potential PET-MAD-S 1.6 (with VASP's single points, to correct its pressure), 6 runs (99 to 102 atoms): 3,880 to 7,991 s each on 4 vCPUs (AMD EPYC, Intel Xeon).", "r²SCAN+rVV10 relaxation in VASP, 6 runs (99 to 102 atoms): 195 to 885 s each on 16 vCPUs (AMD EPYC, Intel Xeon).", "r²SCAN response to a field in VASP, 4 runs (99 to 102 atoms): 1,608 to 2,166 s each on 16 vCPUs (AMD EPYC).", "r²SCAN+rVV10 force constants in VASP, 4 runs (99 to 102 atoms): 520 to 1,776 s each on 16 vCPUs (AMD EPYC, Intel Xeon).", "r²SCAN+rVV10 elastic constants in VASP, 6 runs (99 to 102 atoms): 818 to 2,693 s each on 16 vCPUs (AMD EPYC, Intel Xeon).", "HSE06 levels in VASP, 4 runs (99 to 102 atoms): 243 to 293 s each on 16 vCPUs (AMD EPYC).", "r²SCAN optical spectrum in VASP, 4 runs (99 to 102 atoms): 643 to 795 s each on 16 vCPUs (AMD EPYC)."]}